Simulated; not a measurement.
{"formula": "KMg4As3", "space_group": "R-3m", "property": "orbital make-up of the electronic states", "method": {"name": "r²SCAN+rVV10, with Löwdin's projections of the states", "program": "our DFT code", "known_error": "In our tests on 61 crystals, our DFT code and VASP agreed within 0.05 eV on a centre and 1 point on a share nine times in ten, but another choice of orbitals often changes a share by 10 to 60% of itself, and typically moves a centre by 0.1 eV, or by 0.3 for an early metal's d and 0.7 for a metal's p."}, "notes": ["Our DFT code projects the states on free atoms' orbitals, made orthogonal by Löwdin's method, and our own script averages over energy, so counts and shares are approximate.", "A shell's centre is the mean energy of the middle 80% of its filled states, over all its element's atoms, and its marks are the means around their 10% and 90% points. Its count includes its share of the bonds, so a formally empty shell has one too.", "Energies are from the valence-band top, and states are counted down to −17 eV. A shell may have gaps between its marks, so its centre is a mean and needn't be a level. Weight in a distant band can pull a mark far out, and the centre too.", "The shares of the highest filled and the lowest empty state are means over any states that are degenerate with them. Those within 0.3 eV can differ, since a flatter band nearby can outweigh that state.", "The remaining notes are on the crystal's structure and ground state.", "The gap in r²SCAN+rVV10 is typically 20 to 30% too narrow, by our tests."], "caution": "Some of these results are doubtful; see the notes after them.", "structure": {"cell": {"a": 4.393, "c": 35.579}, "sites": [["K", "3a", 0, 0, 0], ["Mg", "6c", 0, 0, 0.1976], ["Mg", "6c", 0, 0, 0.4124], ["As", "3b", 0, 0, 0.5], ["As", "6c", 0, 0, 0.2692]], "relaxed_in": "r²SCAN+rVV10", "starting_structure": "a calculated one from the Alexandria database"}, "values": {"filled_shells": {"K 3p": {"electrons_per_atom": 6.0, "centre_eV": -13.72, "lower_mark_eV": -13.8, "upper_mark_eV": -13.7}, "As 4s": {"electrons_per_atom": 1.8, "centre_eV": -9.99, "lower_mark_eV": -11.0, "upper_mark_eV": -7.9}, "As 4p": {"electrons_per_atom": 5.0, "centre_eV": -1.83, "lower_mark_eV": -3.9, "upper_mark_eV": -0.6}}, "shares_within_0.3_eV_of_the_valence_band_top_percent": {"As 4p": 95, "the rest": 5}, "shares_within_0.3_eV_of_the_conduction_band_bottom_percent": {"As 4s": 4, "As 4p": 3, "the rest": 93}, "shares_of_the_highest_filled_state_percent": {"As 4p": 96, "the rest": 4}, "shares_of_the_lowest_empty_state_percent": {"As 4s": 30, "As 4p": 5, "the rest": 64}}, "ground_state": {"method": "r²SCAN+rVV10", "program": "our DFT code", "energy_above_hull_meV_per_atom": 19, "magnetic_order": "none"}, "notes_on_the_results": {"notes": ["The highest energy at which K 3p holds most of the states is −13.65 eV, and the next band begins 2.15 eV above that.", "The rest of the states lies in shells that aren't named, such as most elements' outer s, or in no orbital, as between the atoms. At the conduction-band bottom it is so large that the named shells are a poor description. Most metals' empty p shells aren't projected on, so their neighbours' counts and shares take in part of that weight."]}, "run_times": {"this_property": ["Our DFT code, r²SCAN+rVV10 single point with density of states (8 atoms, 7×7×7 k-mesh, 15×15×15 k-mesh for the density of states): 11 s on 16 vCPUs (AMD EPYC)."]}}